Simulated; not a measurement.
{"formula": "CsYTe3O8", "space_group": "R-3", "property": "the gap and the moments in a hybrid functional", "method": {"name": "a hybrid functional, starting from the crystal as relaxed in r²SCAN", "program": "dft", "settings": {"hybrid": "PBE0"}, "run_in": "PBE0", "as_run": ["The DFT code calculated the crystal as relaxed in r²SCAN, with no atom moved, in PBE0, which has 25% exact exchange at every range, with the rest of exchange and correlation from PBE."], "in_general": "Bands and any moments are made self-consistent in the hybrid from the ground state's magnetic order, with atoms held and without spin–orbit coupling. The less a crystal screens, the more exact exchange it needs. In our tests against 125 nonmagnetic solids' measured gaps, HSE06 was mostly nearer where PBE0 gave under 5 eV, which averaged 0.5 too wide. PBE0 was nearer above. Beyond 6.5 eV both fell short. The DFT code gives the levels and the moments, and our own scripts find the band edges among them."}, "notes": ["The DFT code calculated the crystal as relaxed in r²SCAN, with no atom moved, in PBE0, which has 25% exact exchange at every range, with the rest of exchange and correlation from PBE."], "values": {"band_gap_by_PBE0_in_eV": 5.4}, "structure": {"cell": {"a": 7.341, "c": 29.149}, "sites": [["Cs", "6c", 0, 0, 0.1422], ["Y", "3a", 0, 0, 0], ["Y", "3b", 0, 0, 0.5], ["Te", "18f", 0.0011, 0.4972, 0.9402], ["O", "6c", 0, 0, 0.261], ["O", "6c", 0, 0, 0.383], ["O", "18f", 0.0062, 0.2486, 0.9515], ["O", "18f", 0.0413, 0.5244, 0.1227]], "relaxed_in": "r²SCAN", "starting_structure": "a measured one from the Crystallography Open Database"}, "notes_on_the_results": {"notes": ["Band gap (PBE0): 5.40 eV, indirect, from a point near k = (0, 0.39, 0.55) to a point near k = (0.65, −0.29, 0.49). The least direct gap is 5.46 eV, at a point near k = (0.48, −0.19, 0.17). r²SCAN's own gap is 3.85 eV, and its least direct gap is 3.90 eV. Here k is in the reciprocal axes of the conventional cell."]}, "run_times": {"this_calculation": ["PBE0 single point with band energies (26 atoms, 16 k-points, bands at 5 k-points): 34 s on 16 vCPUs (AMD EPYC)."]}}